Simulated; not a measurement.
{"formula": "Rh2AuSn4", "space_group": "R-3m", "property": "surface energy and work function", "of": {"face": "(0 0 0 1)", "termination": "Sn, with Rh at 1.04 Å beneath it as cut"}, "method": {"name": "r²SCAN on a slab", "program": "dft", "known_error": "In our r²SCAN tests, work functions were 0.2 eV too low on average and up to 0.7 (37 faces of 16 crystals), and five elements' mean surface energies within 21% of measurement; compounds' are untested."}, "notes": ["The surface stress is rough: in our test on one face of a metal, it went from 0.8 to 1.9 N/m with the mesh and the thickness.", "The cut breaks 19.2 Sn–Sn (3.03 Å) and 12.8 Rh–Sn (2.81 Å) bonds per nm², for the two new faces together.", "The slab is bare and stoichiometric. A learned potential (PET-OMat) chose its cut and starting positions, from which r²SCAN relaxed it. A reconstruction may have been missed, and no other thickness was tried.", "The values leave out spin–orbit coupling."], "values": {"surface_energy_J_per_m2": 0.86, "work_function_eV": 4.1, "tensile_surface_stress_averaged_over_directions_N_per_m": 1.1, "outer_atoms_move_out_from_slab_middle_A": {"Sn": -0.13}}, "structure": {"cell": {"a": 4.251, "c": 28.135}, "sites": [["Rh", "6c", 0, 0, 0.0982], ["Au", "3a", 0, 0, 0], ["Sn", "6c", 0, 0, 0.1981], ["Sn", "6c", 0, 0, 0.3873]], "relaxed_in": "r²SCAN", "starting_structure": "a calculated one from the Alexandria database", "slab": {"atoms": 14, "thickness_A": 18.8, "surface_cell": {"a": 4.25, "b": 4.25, "gamma": 120.0}}}, "ground_state": {"method": "r²SCAN", "program": "dft", "energy_above_hull_meV_per_atom": 8, "magnetic_order": "none"}, "run_times": {"this_property": ["The learned potential PET-OMat, first guess at the structure, which DFT may not use (7 atoms): 13 s on 4 vCPUs (AMD EPYC).", "The learned potential PET-OMat, screening and relaxations of candidate slabs, 3 runs (at most 112 atoms): from 26 s (1 face) to 3.1 min (13 faces) on 16 vCPUs (AMD EPYC), summing to 4.6 min.", "r²SCAN relaxation in a fixed cell, 2 runs (cell with vacuum): 24 s (14 atoms, 81 k-points, 4 steps) and 4.7 min (28 atoms, 36 k-points, 5 steps) on 4 vCPUs (AMD EPYC).", "r²SCAN relaxation in a fixed cell (28 atoms, 36 k-points, cell with vacuum, 6 steps): 91 s on 16 vCPUs (Intel Xeon).", "r²SCAN single point, 5 runs: from 17 s (14 atoms, 169 k-points, cell with vacuum) to 4.3 min (28 atoms, 78 k-points, cell with vacuum) on 4 vCPUs, summing to 12 min.", "r²SCAN single point (28 atoms, 78 k-points, cell with vacuum): 53 s on 16 vCPUs (AMD EPYC).", "Together these used 3.0 vCPU-hours.", "These runs were for 3 cuts of its faces together."]}}